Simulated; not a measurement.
{"formula": "Rb2NaLuBr6", "space_group": "Fm-3m", "property": "band gap", "method": {"name": "HSE06, without phonons or spin–orbit coupling, but for the values that name the coupling", "program": "dft"}, "values": {"band_gap_eV": 5.41, "gap_type": "direct", "valence_top_at": "Γ", "conduction_bottom_at": "Γ", "least_direct_gap_eV": 5.41, "band_gap_with_spin_orbit_eV": 5.31}, "structure": {"cell": {"a": 11.037}, "sites": [["Rb", "8c", 0.25, 0.25, 0.25], ["Na", "4a", 0, 0, 0], ["Lu", "4b", 0.5, 0.5, 0.5], ["Br", "24e", 0.2546, 0, 0]], "relaxed_in": "r²SCAN+rVV10", "starting_structure": "a calculated one from the Alexandria database"}, "ground_state": {"method": "r²SCAN+rVV10", "program": "dft", "energy_above_hull_meV_per_atom": 20, "band_gap_eV": 4.86, "magnetic_order": "none"}, "notes_on_the_results": {"notes": ["The gap with spin–orbit coupling is HSE06's, less the 0.10 eV that the coupling takes from the gap in r²SCAN on this structure.", "The remaining notes are on the crystal's structure and ground state.", "The crystal lies 20 meV per atom above another structure of this formula, one from our own calculations in space group P2_1/c."], "on_the_method": {"known_error": "In our tests on ten ionic halides to which it gave 4 to 6 eV, HSE06 was 1.1 to 2.6 eV narrower than the measured band gap."}}, "run_times": {"this_property": ["HSE06 single point with band energies (10 atoms, 16 k-points, bands at 2 k-points): 7 s on 16 vCPUs (Intel Xeon).", "r²SCAN single point, 2 runs (10 atoms): 4 s (3×3×3 k-mesh) and 10 s (5×5×5 k-mesh) on 4 vCPUs.", "r²SCAN single point with band energies, 2 runs (10 atoms, 3×3×3 k-mesh): 7 s (bands at 2 k-points) and 12 s (bands at 20 k-points) on 4 vCPUs (Intel Xeon).", "r²SCAN+SOC single point with band energies (10 atoms, 3×3×3 k-mesh, with a search for the band edges over many further k-points): 6 s on 16 vCPUs (AMD EPYC).", "Together these used 5.7 vCPU-minutes.", "Of these, the runs added for a study of the band edges with spin–orbit coupling (methods run: r²SCAN, r²SCAN+SOC) used 3.8 vCPU-minutes.", "A calculation may also rest on runs that weren't added for it."]}}